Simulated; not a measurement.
{"material": "amorphous Hf₂Sc₂O₇ on 4H-SiC", "family": "amorphous insulators on GaN and silicon carbide", "design": {"channel": "4H-SiC", "host": "Sc", "guest": "Hf", "share": 0.5, "nitrogen": 0}, "what": "one periodic stack of amorphous Hf₂Sc₂O₇ and 4H-SiC(0001), with two interfaces", "formula": "Hf18Sc18C120H24O75Si120", "method": "Quenched from the melt with the learned potential PET-MAD, and partly relaxed in r²SCAN with the channel's inner planes held. The barriers use this stack's line-up, HSE06 edges for the channel, and dielectric-dependent PBE0 edges for the vibrating glass. The channel is two mirrored halves, whose backs are capped with hydrogen and face each other across a gap.", "check_against_measurements": {"summary": "Barriers for holes were compared with 18 photoemission values from three groups, mostly of simple oxides on GaN. A change of insulator within one group's values was 0.63 eV off, against 1.03 eV for predicting no change, but among the metal oxides alone it was hardly better than predicting no change. Barriers for electrons failed the same check (1.6 eV off, no better than no change), and oxynitrides, the interface's own dipole and the other properties are unchecked.", "properties": {"barrier for holes": {"bar": "missed, with an error in a change of 0.63 eV, where 0.5 was allowed and predicting no change gives 1.03", "least_change_taken_as_resolved": "0.65 eV"}}, "failed": {"barrier for electrons": "an error in a change of 1.63 eV, against a bar of 0.50 and 1.60 for predicting no change"}}, "known_limit": "Against 12 measured cases on GaN and SiC, ten of this method's conduction edges were within about 0.8 eV, as often high as low. MgO's was about 3 eV too low, and that of an oxide of Al and Ti 1.5 eV too high. So a change in the barrier for electrons between insulators was no better than predicting none.", "caveats": ["By our own rule, a cell is partly crystallised if its cations' strongest Bragg peak is over half a perfect crystal's. Glassy ones have 0.15 to 0.4 of it, and some lie between.", "The hybrid's gaps of these glasses can miss those of real films by about 2 eV either way. Silica's is 9.9 eV against a measured 8.9 (Afanas'ev and Stesmans, 2000), and MgO's barriers on GaN are 2.3 eV for holes and 0.1 for electrons, against a measured 1.2 and 2.8 (Supardan and colleagues, 2019)."], "against_photoemission": "This very pair wasn't compared. In the check's Al₂Hf₂O₇ on 4H-SiC, the insulator's conduction edge over the channel's valence edge is 0.24 eV below one group's measured value, and the barrier for holes is 1.01 eV above one group's measured value. In the check's HfO₂ on 4H-SiC, the insulator's conduction edge over the channel's valence edge is 0.23 eV above one group's measured value, and the barrier for holes is 0.57 eV above one group's measured value. This design may miss by another amount.", "quench_ps": 13.8, "partly_crystallised": false, "strongest_bragg_peak_of_the_cations": 0.451, "barriers_ev": {"electrons": 0.859, "holes": 2.085}, "r2scan_gap_at_one_k_point_ev": 2.681, "largest_force_left_ev_angstrom": 0.032, "structure_from_learned_potential": {"lattice_angstrom": [[9.228, 5.328, 0.0], [-9.228, 5.328, 0.0], [0.0, 0.0, 43.831]], "sites_fractional": [["Si", 0.0006, 0.5024, 0.626], ["Si", 0.1628, 0.834, 0.6249], ["Si", 0.9968, 0.0022, 0.6264], ["Si", 0.1671, 0.3359, 0.6264], ["Si", 0.3331, 0.6702, 0.6266], ["Si", 0.3313, 0.1707, 0.6257], ["Si", 0.498, 0.5008, 0.6251], ["Si", 0.6663, 0.8364, 0.6262], ["Si", 0.5012, 0.9991, 0.6246], ["Si", 0.6645, 0.3347, 0.6261], ["Si", 0.8287, 0.6632, 0.6242], ["Si", 0.8361, 0.1727, 0.6271], ["C", 0.1673, 0.6693, 0.6114], ["C", 0.3327, 0.0024, 0.6119], ["C", 0.1647, 0.1682, 0.6118], ["C", 0.3322, 0.5027, 0.6118], ["C", 0.4993, 0.8329, 0.6109], ["C", 0.4987, 0.3349, 0.6108], ["C", 0.6644, 0.6681, 0.6112], ["C", 0.8318, 0.0036, 0.6119], ["C", 0.6677, 0.169, 0.6118], ["C", 0.8321, 0.4987, 0.6111], ["C", 0.9962, 0.834, 0.6111], ["C", 0.0015, 0.3357, 0.6115], ["Si", 0.167, 0.667, 0.5681], ["Si", 0.3332, 0.0005, 0.5681], ["Si", 0.1662, 0.1671, 0.5682], ["Si", 0.3328, 0.5005, 0.5682], ["Si", 0.4998, 0.8329, 0.5679], ["Si", 0.4998, 0.3336, 0.5679], ["Si", 0.6661, 0.6671, 0.5679], ["Si", 0.8329, 0.0007, 0.5684], ["Si", 0.6673, 0.1673, 0.5683], ["Si", 0.833, 0.4993, 0.5679], ["Si", 0.9992, 0.8335, 0.5679], ["Si", 0.0002, 0.3335, 0.5683], ["C", 0.1667, 0.5, 0.5535], ["C", 0.3333, 0.8333, 0.5535], ["C", 0.1667, 1.0, 0.5535], ["C", 0.3333, 0.3333, 0.5535], ["C", 0.5, 0.6667, 0.5535], ["C", 0.5, 0.1667, 0.5535], ["C", 0.6667, 0.5, 0.5535], ["C", 0.8333, 0.8333, 0.5535], ["C", 0.6667, 1.0, 0.5535], ["C", 0.8333, 0.3333, 0.5535], ["C", 0.0, 0.6667, 0.5535], ["C", 0.0, 0.1667, 0.5535], ["Si", 0.1667, 0.5, 0.5103], ["Si", 0.3333, 0.8333, 0.5103], ["Si", 0.1667, 1.0, 0.5103], ["Si", 0.3333, 0.3333, 0.5103], ["Si", 0.5, 0.6667, 0.5103], ["Si", 0.5, 0.1667, 0.5103], ["Si", 0.6667, 0.5, 0.5103], ["Si", 0.8333, 0.8333, 0.5103], ["Si", 0.6667, 1.0, 0.5103], ["Si", 0.8333, 0.3333, 0.5103], ["Si", 0.0, 0.6667, 0.5103], ["Si", 0.0, 0.1667, 0.5103], ["C", 0.1667, 0.6667, 0.4959], ["C", 0.3333, 0.0, 0.4959], ["C", 0.1667, 0.1667, 0.4959], ["C", 0.3333, 0.5, 0.4959], ["C", 0.5, 0.8333, 0.4959], ["C", 0.5, 0.3333, 0.4959], ["C", 0.6667, 0.6667, 0.4959], ["C", 0.8333, 0.0, 0.4959], ["C", 0.6667, 0.1667, 0.4959], ["C", 0.8333, 0.5, 0.4959], ["C", 0.0, 0.8333, 0.4959], ["C", 0.0, 0.3333, 0.4959], ["Si", 0.1667, 0.6667, 0.4529], ["Si", 0.3333, 0.0, 0.4529], ["Si", 0.1667, 0.1667, 0.4529], ["Si", 0.3333, 0.5, 0.4529], ["Si", 0.5, 0.8333, 0.4529], ["Si", 0.5, 0.3333, 0.4529], ["Si", 0.6667, 0.6667, 0.4529], ["Si", 0.8333, 0.0, 0.4529], ["Si", 0.6667, 0.1667, 0.4529], ["Si", 0.8333, 0.5, 0.4529], ["Si", 0.0, 0.8333, 0.4529], ["Si", 0.0, 0.3333, 0.4529], ["C", 1.0, 0.5, 0.4387], ["C", 0.1667, 0.8333, 0.4387], ["C", 0.0, 0.0, 0.4387], ["C", 0.1667, 0.3333, 0.4387], ["C", 0.3333, 0.6667, 0.4387], ["C", 0.3333, 0.1667, 0.4387], ["C", 0.5, 0.5, 0.4387], ["C", 0.6667, 0.8333, 0.4387], ["C", 0.5, 1.0, 0.4387], ["C", 0.6667, 0.3333, 0.4387], ["C", 0.8333, 0.6667, 0.4387], ["C", 0.8333, 0.1667, 0.4387], ["Si", 1.0, 0.5, 0.3954], ["Si", 0.1667, 0.8333, 0.3954], ["Si", 0.0, 0.0, 0.3954], ["Si", 0.1667, 0.3333, 0.3954], ["Si", 0.3333, 0.6667, 0.3954], ["Si", 0.3333, 0.1667, 0.3954], ["Si", 0.5, 0.5, 0.3954], ["Si", 0.6667, 0.8333, 0.3954], ["Si", 0.5, 1.0, 0.3954], ["Si", 0.6667, 0.3333, 0.3954], ["Si", 0.8333, 0.6667, 0.3954], ["Si", 0.8333, 0.1667, 0.3954], ["C", 0.1667, 0.6667, 0.3811], ["C", 0.3333, 0.0, 0.3811], ["C", 0.1667, 0.1667, 0.3811], ["C", 0.3333, 0.5, 0.3811], ["C", 0.5, 0.8333, 0.3811], ["C", 0.5, 0.3333, 0.3811], ["C", 0.6667, 0.6667, 0.3811], ["C", 0.8333, 0.0, 0.3811], ["C", 0.6667, 0.1667, 0.3811], ["C", 0.8333, 0.5, 0.3811], ["C", 0.0, 0.8333, 0.3811], ["C", 0.0, 0.3333, 0.3811], ["H", 0.1667, 0.6667, 0.3566], ["H", 0.3333, 0.0, 0.3566], ["H", 0.1667, 0.1667, 0.3566], ["H", 0.3333, 0.5, 0.3566], ["H", 0.5, 0.8333, 0.3566], ["H", 0.5, 0.3333, 0.3566], ["H", 0.6667, 0.6667, 0.3566], ["H", 0.8333, 0.0, 0.3566], ["H", 0.6667, 0.1667, 0.3566], ["H", 0.8333, 0.5, 0.3566], ["H", 0.0, 0.8333, 0.3566], ["H", 0.0, 0.3333, 0.3566], ["Si", 0.0009, 0.5015, 0.0013], ["Si", 0.1679, 0.837, 0.0007], ["Si", 0.9998, 0.0023, 0.9993], ["Si", 0.1677, 0.336, 0.0008], ["Si", 0.3368, 0.6687, 0.9996], ["Si", 0.3341, 0.1687, 0.0001], ["Si", 0.5027, 0.5019, 0.9999], ["Si", 0.6685, 0.8346, 0.999], ["Si", 0.4998, 0.0012, 0.9998], ["Si", 0.6663, 0.3336, 0.0003], ["Si", 0.8381, 0.6671, 0.9988], ["Si", 0.8335, 0.1685, 0.0005], ["C", 0.1691, 0.6693, 0.014], ["C", 0.3346, 0.0017, 0.0144], ["C", 0.1675, 0.1688, 0.0141], ["C", 0.3356, 0.5022, 0.0144], ["C", 0.5019, 0.8354, 0.0137], ["C", 0.5005, 0.335, 0.0143], ["C", 0.6704, 0.6688, 0.0134], ["C", 0.8327, 0.0014, 0.0141], ["C", 0.6662, 0.1663, 0.0144], ["C", 0.834, 0.5003, 0.0145], ["C", 0.0013, 0.8351, 0.014], ["C", 0.0001, 0.3343, 0.0147], ["Si", 0.1673, 0.6673, 0.0574], ["Si", 0.3336, 0.0002, 0.0575], ["Si", 0.1668, 0.167, 0.0573], ["Si", 0.3339, 0.5004, 0.0574], ["Si", 0.5006, 0.8338, 0.0572], ["Si", 0.5, 0.3338, 0.0574], ["Si", 0.6676, 0.6672, 0.0569], ["Si", 0.8329, 0.9999, 0.0572], ["Si", 0.6665, 0.1663, 0.0575], ["Si", 0.8332, 0.5001, 0.0575], ["Si", 0.9999, 0.8336, 0.0572], ["Si", 0.9997, 0.3332, 0.0577], ["C", 0.1667, 0.5, 0.0717], ["C", 0.3333, 0.8333, 0.0717], ["C", 0.1667, 1.0, 0.0717], ["C", 0.3333, 0.3333, 0.0717], ["C", 0.5, 0.6667, 0.0717], ["C", 0.5, 0.1667, 0.0717], ["C", 0.6667, 0.5, 0.0717], ["C", 0.8333, 0.8333, 0.0717], ["C", 0.6667, 1.0, 0.0717], ["C", 0.8333, 0.3333, 0.0717], ["C", 0.0, 0.6667, 0.0717], ["C", 0.0, 0.1667, 0.0717], ["Si", 0.1667, 0.5, 0.1149], ["Si", 0.3333, 0.8333, 0.1149], ["Si", 0.1667, 1.0, 0.1149], ["Si", 0.3333, 0.3333, 0.1149], ["Si", 0.5, 0.6667, 0.1149], ["Si", 0.5, 0.1667, 0.1149], ["Si", 0.6667, 0.5, 0.1149], ["Si", 0.8333, 0.8333, 0.1149], ["Si", 0.6667, 1.0, 0.1149], ["Si", 0.8333, 0.3333, 0.1149], ["Si", 0.0, 0.6667, 0.1149], ["Si", 0.0, 0.1667, 0.1149], ["C", 0.1667, 0.6667, 0.1293], ["C", 0.3333, 0.0, 0.1293], ["C", 0.1667, 0.1667, 0.1293], ["C", 0.3333, 0.5, 0.1293], ["C", 0.5, 0.8333, 0.1293], ["C", 0.5, 0.3333, 0.1293], ["C", 0.6667, 0.6667, 0.1293], ["C", 0.8333, 0.0, 0.1293], ["C", 0.6667, 0.1667, 0.1293], ["C", 0.8333, 0.5, 0.1293], ["C", 0.0, 0.8333, 0.1293], ["C", 0.0, 0.3333, 0.1293], ["Si", 0.1667, 0.6667, 0.1723], ["Si", 0.3333, 0.0, 0.1723], ["Si", 0.1667, 0.1667, 0.1723], ["Si", 0.3333, 0.5, 0.1723], ["Si", 0.5, 0.8333, 0.1723], ["Si", 0.5, 0.3333, 0.1723], ["Si", 0.6667, 0.6667, 0.1723], ["Si", 0.8333, 0.0, 0.1723], ["Si", 0.6667, 0.1667, 0.1723], ["Si", 0.8333, 0.5, 0.1723], ["Si", 0.0, 0.8333, 0.1723], ["Si", 0.0, 0.3333, 0.1723], ["C", 1.0, 0.5, 0.1866], ["C", 0.1667, 0.8333, 0.1866], ["C", 0.0, 0.0, 0.1866], ["C", 0.1667, 0.3333, 0.1866], ["C", 0.3333, 0.6667, 0.1866], ["C", 0.3333, 0.1667, 0.1866], ["C", 0.5, 0.5, 0.1866], ["C", 0.6667, 0.8333, 0.1866], ["C", 0.5, 1.0, 0.1866], ["C", 0.6667, 0.3333, 0.1866], ["C", 0.8333, 0.6667, 0.1866], ["C", 0.8333, 0.1667, 0.1866], ["Si", 1.0, 0.5, 0.2298], ["Si", 0.1667, 0.8333, 0.2298], ["Si", 0.0, 0.0, 0.2298], ["Si", 0.1667, 0.3333, 0.2298], ["Si", 0.3333, 0.6667, 0.2298], ["Si", 0.3333, 0.1667, 0.2298], ["Si", 0.5, 0.5, 0.2298], ["Si", 0.6667, 0.8333, 0.2298], ["Si", 0.5, 1.0, 0.2298], ["Si", 0.6667, 0.3333, 0.2298], ["Si", 0.8333, 0.6667, 0.2298], ["Si", 0.8333, 0.1667, 0.2298], ["C", 0.1667, 0.6667, 0.2442], ["C", 0.3333, 0.0, 0.2442], ["C", 0.1667, 0.1667, 0.2442], ["C", 0.3333, 0.5, 0.2442], ["C", 0.5, 0.8333, 0.2442], ["C", 0.5, 0.3333, 0.2442], ["C", 0.6667, 0.6667, 0.2442], ["C", 0.8333, 0.0, 0.2442], ["C", 0.6667, 0.1667, 0.2442], ["C", 0.8333, 0.5, 0.2442], ["C", 0.0, 0.8333, 0.2442], ["C", 0.0, 0.3333, 0.2442], ["H", 0.1667, 0.6667, 0.2686], ["H", 0.3333, 0.0, 0.2686], ["H", 0.1667, 0.1667, 0.2686], ["H", 0.3333, 0.5, 0.2686], ["H", 0.5, 0.8333, 0.2686], ["H", 0.5, 0.3333, 0.2686], ["H", 0.6667, 0.6667, 0.2686], ["H", 0.8333, 0.0, 0.2686], ["H", 0.6667, 0.1667, 0.2686], ["H", 0.8333, 0.5, 0.2686], ["H", 0.0, 0.8333, 0.2686], ["H", 0.0, 0.3333, 0.2686], ["Sc", 0.0084, 0.3433, 0.9342], ["Sc", 0.1562, 0.4048, 0.8227], ["O", 0.6496, 0.3325, 0.6636], ["O", 0.9911, 0.9962, 0.6636], ["Sc", 0.8552, 0.7806, 0.8666], ["O", 0.494, 0.4992, 0.663], ["O", 0.1838, 0.1403, 0.7854], ["O", 0.494, 0.1289, 0.9057], ["Hf", 0.3121, 0.0164, 0.9316], ["Sc", 0.2359, 0.7717, 0.6978], ["Sc", 0.7729, 0.1697, 0.8127], ["O", 0.2899, 0.8144, 0.9123], ["O", 0.8277, 0.5726, 0.8381], ["Hf", 0.9915, 0.0389, 0.8149], ["Hf", 0.2535, 0.6805, 0.87], ["O", 0.6665, 0.5267, 0.8938], ["O", 0.8098, 0.7044, 0.7189], ["O", 0.4965, 0.6524, 0.911], ["Sc", 0.6671, 0.5065, 0.6947], ["O", 0.3785, 0.7423, 0.7241], ["O", 0.2104, 0.4122, 0.7232], ["O", 0.6669, 0.8337, 0.961], ["O", 0.6466, 0.7014, 0.8476], ["O", 0.6169, 0.7028, 0.787], ["Hf", 0.5087, 0.7143, 0.6959], ["O", 0.8195, 0.8209, 0.9093], ["O", 0.3823, 0.7513, 0.793], ["O", 0.8404, 0.3493, 0.9115], ["O", 0.4628, 0.8427, 0.8637], ["O", 0.1706, 0.8404, 0.9622], ["O", 0.6602, 0.3194, 0.9636], ["O", 0.6761, 0.8724, 0.724], ["Hf", 0.0872, 0.6665, 0.9315], ["O", 0.0081, 0.5038, 0.6628], ["O", 0.9325, 0.2142, 0.7259], ["O", 0.077, 0.8105, 0.7218], ["O", 0.5051, 0.9954, 0.6621], ["O", 0.5041, 0.5062, 0.9623], ["O", 0.6719, 0.0105, 0.915], ["Hf", 0.0206, 0.6932, 0.811], ["O", 0.0948, 0.5743, 0.7204], ["Sc", 0.2491, 0.5994, 0.757], ["Hf", 0.6109, 0.2721, 0.7528], ["Hf", 0.3755, 0.2361, 0.8081], ["O", 0.5622, 0.0076, 0.8178], ["O", 0.3362, 0.1838, 0.6637], ["O", 0.7721, 0.9684, 0.8145], ["Sc", 0.7574, 0.0713, 0.7029], ["O", 0.4127, 0.107, 0.7738], ["O", 0.3405, 0.6807, 0.6648], ["O", 0.3199, 0.3629, 0.8988], ["Sc", 0.5002, 0.8293, 0.9302], ["O", 0.3314, 0.1572, 0.9631], ["O", 0.4909, 0.3041, 0.7142], ["Hf", 0.6688, 0.187, 0.9326], ["O", 0.9822, 0.6526, 0.894], ["O", 0.232, 0.4271, 0.781], ["O", 0.1592, 0.8527, 0.781], ["Hf", 0.1417, 0.1645, 0.8834], ["O", 0.3298, 0.5603, 0.8505], ["Hf", 0.7691, 0.8006, 0.7543], ["Sc", 0.0383, 0.3834, 0.6929], ["O", 0.8461, 0.6596, 0.7781], ["O", 0.0065, 0.1853, 0.911], ["O", 0.1895, 0.2372, 0.8386], ["O", 0.494, 0.408, 0.8368], ["O", 0.3343, 0.985, 0.7139], ["O", 0.973, 0.8458, 0.8254], ["Sc", 0.8502, 0.9937, 0.9318], ["O", 0.8191, 0.6511, 0.6619], ["O", 0.0405, 0.4869, 0.8495], ["O", 0.0067, 0.5052, 0.9636], ["O", 0.9892, 0.0036, 0.963], ["O", 0.6296, 0.1429, 0.719], ["Sc", 0.6624, 0.5594, 0.808], ["O", 0.7706, 0.4447, 0.7271], ["O", 0.8345, 0.1773, 0.9621], ["O", 0.1764, 0.341, 0.6646], ["Hf", 0.095, 0.2376, 0.7545], ["O", 0.5445, 0.385, 0.7813], ["Sc", 0.9702, 0.8265, 0.6845], ["O", 0.7261, 0.2445, 0.8533], ["Hf", 0.3287, 0.3447, 0.6977], ["O", 0.5034, 0.5472, 0.7162], ["O", 0.1482, 0.829, 0.6623], ["O", 0.8458, 0.6585, 0.9616], ["Hf", 0.4916, 0.5191, 0.8728], ["O", 0.2, 0.7763, 0.8378], ["Hf", 0.9483, 0.6142, 0.7426], ["Sc", 0.2126, 0.0043, 0.7474], ["O", 0.0501, 0.5697, 0.7789], ["O", 0.7479, 0.2798, 0.7818], ["Hf", 0.5611, 0.8099, 0.8206], ["O", 0.1668, 0.3501, 0.9634], ["O", 0.9842, 0.2288, 0.8014], ["O", 0.3786, 0.0905, 0.836], ["O", 0.9594, 0.0122, 0.8621], ["Hf", 0.8561, 0.451, 0.8699], ["Sc", 0.5234, 0.0654, 0.8608], ["Sc", 0.3368, 0.4896, 0.9361], ["O", 0.1806, 0.0223, 0.9024], ["Hf", 0.4819, 0.1376, 0.6879], ["O", 0.3466, 0.6711, 0.9621], ["Sc", 0.3502, 0.9225, 0.8023], ["Sc", 0.691, 0.6404, 0.9324], ["O", 0.4955, 0.0019, 0.9613], ["O", 0.1603, 0.5344, 0.9122], ["O", 0.1947, 0.1666, 0.7249], ["O", 0.8496, 0.188, 0.6648], ["O", 0.9398, 0.9861, 0.7651], ["O", 0.661, 0.838, 0.6638]]}, "structure_after_r2scan": {"lattice_angstrom": [[9.228, 5.328, 0.0], [-9.228, 5.328, 0.0], [0.0, 0.0, 43.831]], "sites_fractional": [["Si", 0.001, 0.5003, 0.6258], ["Si", 0.1629, 0.832, 0.6247], ["Si", 0.9966, 0.9999, 0.6261], ["Si", 0.1676, 0.334, 0.626], ["Si", 0.3336, 0.669, 0.6261], ["Si", 0.3317, 0.1691, 0.6254], ["Si", 0.4984, 0.4996, 0.6249], ["Si", 0.6663, 0.8357, 0.6258], ["Si", 0.5012, 0.9978, 0.6239], ["Si", 0.6646, 0.3332, 0.6257], ["Si", 0.8291, 0.662, 0.6241], ["Si", 0.8362, 0.1709, 0.6265], ["C", 0.1672, 0.6677, 0.6112], ["C", 0.3325, 0.0008, 0.6117], ["C", 0.1648, 0.1663, 0.6117], ["C", 0.3325, 0.5012, 0.6116], ["C", 0.4996, 0.8319, 0.6105], ["C", 0.4988, 0.3338, 0.6107], ["C", 0.6649, 0.6673, 0.6112], ["C", 0.8323, 0.0021, 0.6117], ["C", 0.6678, 0.1678, 0.6115], ["C", 0.8326, 0.4977, 0.611], ["C", 0.9966, 0.8324, 0.611], ["C", 0.0019, 0.3342, 0.6113], ["Si", 0.1669, 0.6666, 0.568], ["Si", 0.333, 0.0002, 0.5681], ["Si", 0.1661, 0.1666, 0.5682], ["Si", 0.3329, 0.5003, 0.5681], ["Si", 0.4998, 0.8327, 0.5677], ["Si", 0.4998, 0.3334, 0.5678], ["Si", 0.6661, 0.6669, 0.5679], ["Si", 0.833, 0.0005, 0.5683], ["Si", 0.6674, 0.1672, 0.5681], ["Si", 0.8331, 0.4991, 0.5679], ["Si", 0.9992, 0.8331, 0.5679], ["Si", 0.0004, 0.3332, 0.5682], ["C", 0.1667, 0.5, 0.5535], ["C", 0.3333, 0.8333, 0.5535], ["C", 0.1667, 1.0, 0.5535], ["C", 0.3333, 0.3333, 0.5535], ["C", 0.5, 0.6667, 0.5535], ["C", 0.5, 0.1667, 0.5535], ["C", 0.6667, 0.5, 0.5535], ["C", 0.8333, 0.8333, 0.5535], ["C", 0.6667, 1.0, 0.5535], ["C", 0.8333, 0.3333, 0.5535], ["C", 0.0, 0.6667, 0.5535], ["C", 0.0, 0.1667, 0.5535], ["Si", 0.1667, 0.5, 0.5103], ["Si", 0.3333, 0.8333, 0.5103], ["Si", 0.1667, 1.0, 0.5103], ["Si", 0.3333, 0.3333, 0.5103], ["Si", 0.5, 0.6667, 0.5103], ["Si", 0.5, 0.1667, 0.5103], ["Si", 0.6667, 0.5, 0.5103], ["Si", 0.8333, 0.8333, 0.5103], ["Si", 0.6667, 1.0, 0.5103], ["Si", 0.8333, 0.3333, 0.5103], ["Si", 0.0, 0.6667, 0.5103], ["Si", 0.0, 0.1667, 0.5103], ["C", 0.1667, 0.6667, 0.4959], ["C", 0.3333, 0.0, 0.4959], ["C", 0.1667, 0.1667, 0.4959], ["C", 0.3333, 0.5, 0.4959], ["C", 0.5, 0.8333, 0.4959], ["C", 0.5, 0.3333, 0.4959], ["C", 0.6667, 0.6667, 0.4959], ["C", 0.8333, 0.0, 0.4959], ["C", 0.6667, 0.1667, 0.4959], ["C", 0.8333, 0.5, 0.4959], ["C", 0.0, 0.8333, 0.4959], ["C", 0.0, 0.3333, 0.4959], ["Si", 0.1667, 0.6667, 0.4529], ["Si", 0.3333, 0.0, 0.4529], ["Si", 0.1667, 0.1667, 0.4529], ["Si", 0.3333, 0.5, 0.4529], ["Si", 0.5, 0.8333, 0.4529], ["Si", 0.5, 0.3333, 0.4529], ["Si", 0.6667, 0.6667, 0.4529], ["Si", 0.8333, 0.0, 0.4529], ["Si", 0.6667, 0.1667, 0.4529], ["Si", 0.8333, 0.5, 0.4529], ["Si", 0.0, 0.8333, 0.4529], ["Si", 0.0, 0.3333, 0.4529], ["C", 1.0, 0.5, 0.4387], ["C", 0.1667, 0.8333, 0.4387], ["C", 0.0, 0.0, 0.4387], ["C", 0.1667, 0.3333, 0.4387], ["C", 0.3333, 0.6667, 0.4387], ["C", 0.3333, 0.1667, 0.4387], ["C", 0.5, 0.5, 0.4387], ["C", 0.6667, 0.8333, 0.4387], ["C", 0.5, 1.0, 0.4387], ["C", 0.6667, 0.3333, 0.4387], ["C", 0.8333, 0.6667, 0.4387], ["C", 0.8333, 0.1667, 0.4387], ["Si", 1.0, 0.5, 0.3954], ["Si", 0.1667, 0.8333, 0.3954], ["Si", 0.0, 0.0, 0.3954], ["Si", 0.1667, 0.3333, 0.3954], ["Si", 0.3333, 0.6667, 0.3954], ["Si", 0.3333, 0.1667, 0.3954], ["Si", 0.5, 0.5, 0.3954], ["Si", 0.6667, 0.8333, 0.3954], ["Si", 0.5, 1.0, 0.3954], ["Si", 0.6667, 0.3333, 0.3954], ["Si", 0.8333, 0.6667, 0.3954], ["Si", 0.8333, 0.1667, 0.3954], ["C", 0.1667, 0.6667, 0.3811], ["C", 0.3333, 0.0, 0.3811], ["C", 0.1667, 0.1667, 0.3811], ["C", 0.3333, 0.5, 0.3811], ["C", 0.5, 0.8333, 0.3811], ["C", 0.5, 0.3333, 0.3811], ["C", 0.6667, 0.6667, 0.3811], ["C", 0.8333, 0.0, 0.3811], ["C", 0.6667, 0.1667, 0.3811], ["C", 0.8333, 0.5, 0.3811], ["C", 0.0, 0.8333, 0.3811], ["C", 0.0, 0.3333, 0.3811], ["H", 0.1667, 0.6667, 0.3566], ["H", 0.3333, 0.0, 0.3566], ["H", 0.1667, 0.1667, 0.3566], ["H", 0.3333, 0.5, 0.3566], ["H", 0.5, 0.8333, 0.3566], ["H", 0.5, 0.3333, 0.3566], ["H", 0.6667, 0.6667, 0.3566], ["H", 0.8333, 0.0, 0.3566], ["H", 0.6667, 0.1667, 0.3566], ["H", 0.8333, 0.5, 0.3566], ["H", 0.0, 0.8333, 0.3566], ["H", 0.0, 0.3333, 0.3566], ["Si", 0.9999, 0.4989, 0.0011], ["Si", 0.1669, 0.8345, 0.0003], ["Si", 0.9994, 0.9998, 0.9992], ["Si", 0.1674, 0.3333, 0.0006], ["Si", 0.3347, 0.666, 0.9995], ["Si", 0.3332, 0.1662, 0.9996], ["Si", 0.502, 0.4998, 0.9998], ["Si", 0.6678, 0.8319, 0.9991], ["Si", 0.4992, 0.9991, 0.9998], ["Si", 0.6659, 0.3317, 0.0], ["Si", 0.8364, 0.6649, 0.999], ["Si", 0.8332, 0.1661, 0.0004], ["C", 0.1678, 0.6672, 0.0138], ["C", 0.3339, 0.9996, 0.0141], ["C", 0.1671, 0.1665, 0.0139], ["C", 0.3348, 0.5003, 0.0141], ["C", 0.5009, 0.833, 0.0134], ["C", 0.4999, 0.3329, 0.0139], ["C", 0.669, 0.6666, 0.0136], ["C", 0.8323, 0.9993, 0.014], ["C", 0.666, 0.1647, 0.0142], ["C", 0.8334, 0.4982, 0.0143], ["C", 0.0008, 0.8333, 0.0139], ["C", 0.9999, 0.3323, 0.0145], ["Si", 0.1669, 0.6669, 0.0573], ["Si", 0.3334, 0.9999, 0.0574], ["Si", 0.1668, 0.1665, 0.0571], ["Si", 0.3338, 0.5001, 0.0573], ["Si", 0.5003, 0.8333, 0.0571], ["Si", 0.4998, 0.3333, 0.0572], ["Si", 0.6673, 0.6668, 0.057], ["Si", 0.8328, 0.9996, 0.0572], ["Si", 0.6663, 0.1659, 0.0574], ["Si", 0.8331, 0.4997, 0.0573], ["Si", 1.0, 0.8332, 0.0571], ["Si", 0.9997, 0.3328, 0.0576], ["C", 0.1667, 0.5, 0.0717], ["C", 0.3333, 0.8333, 0.0717], ["C", 0.1667, 1.0, 0.0717], ["C", 0.3333, 0.3333, 0.0717], ["C", 0.5, 0.6667, 0.0717], ["C", 0.5, 0.1667, 0.0717], ["C", 0.6667, 0.5, 0.0717], ["C", 0.8333, 0.8333, 0.0717], ["C", 0.6667, 1.0, 0.0717], ["C", 0.8333, 0.3333, 0.0717], ["C", 0.0, 0.6667, 0.0717], ["C", 0.0, 0.1667, 0.0717], ["Si", 0.1667, 0.5, 0.1149], ["Si", 0.3333, 0.8333, 0.1149], ["Si", 0.1667, 1.0, 0.1149], ["Si", 0.3333, 0.3333, 0.1149], ["Si", 0.5, 0.6667, 0.1149], ["Si", 0.5, 0.1667, 0.1149], ["Si", 0.6667, 0.5, 0.1149], ["Si", 0.8333, 0.8333, 0.1149], ["Si", 0.6667, 1.0, 0.1149], ["Si", 0.8333, 0.3333, 0.1149], ["Si", 0.0, 0.6667, 0.1149], ["Si", 0.0, 0.1667, 0.1149], ["C", 0.1667, 0.6667, 0.1293], ["C", 0.3333, 0.0, 0.1293], ["C", 0.1667, 0.1667, 0.1293], ["C", 0.3333, 0.5, 0.1293], ["C", 0.5, 0.8333, 0.1293], ["C", 0.5, 0.3333, 0.1293], ["C", 0.6667, 0.6667, 0.1293], ["C", 0.8333, 0.0, 0.1293], ["C", 0.6667, 0.1667, 0.1293], ["C", 0.8333, 0.5, 0.1293], ["C", 0.0, 0.8333, 0.1293], ["C", 0.0, 0.3333, 0.1293], ["Si", 0.1667, 0.6667, 0.1723], ["Si", 0.3333, 0.0, 0.1723], ["Si", 0.1667, 0.1667, 0.1723], ["Si", 0.3333, 0.5, 0.1723], ["Si", 0.5, 0.8333, 0.1723], ["Si", 0.5, 0.3333, 0.1723], ["Si", 0.6667, 0.6667, 0.1723], ["Si", 0.8333, 0.0, 0.1723], ["Si", 0.6667, 0.1667, 0.1723], ["Si", 0.8333, 0.5, 0.1723], ["Si", 0.0, 0.8333, 0.1723], ["Si", 0.0, 0.3333, 0.1723], ["C", 1.0, 0.5, 0.1866], ["C", 0.1667, 0.8333, 0.1866], ["C", 0.0, 0.0, 0.1866], ["C", 0.1667, 0.3333, 0.1866], ["C", 0.3333, 0.6667, 0.1866], ["C", 0.3333, 0.1667, 0.1866], ["C", 0.5, 0.5, 0.1866], ["C", 0.6667, 0.8333, 0.1866], ["C", 0.5, 1.0, 0.1866], ["C", 0.6667, 0.3333, 0.1866], ["C", 0.8333, 0.6667, 0.1866], ["C", 0.8333, 0.1667, 0.1866], ["Si", 1.0, 0.5, 0.2298], ["Si", 0.1667, 0.8333, 0.2298], ["Si", 0.0, 0.0, 0.2298], ["Si", 0.1667, 0.3333, 0.2298], ["Si", 0.3333, 0.6667, 0.2298], ["Si", 0.3333, 0.1667, 0.2298], ["Si", 0.5, 0.5, 0.2298], ["Si", 0.6667, 0.8333, 0.2298], ["Si", 0.5, 1.0, 0.2298], ["Si", 0.6667, 0.3333, 0.2298], ["Si", 0.8333, 0.6667, 0.2298], ["Si", 0.8333, 0.1667, 0.2298], ["C", 0.1667, 0.6667, 0.2442], ["C", 0.3333, 0.0, 0.2442], ["C", 0.1667, 0.1667, 0.2442], ["C", 0.3333, 0.5, 0.2442], ["C", 0.5, 0.8333, 0.2442], ["C", 0.5, 0.3333, 0.2442], ["C", 0.6667, 0.6667, 0.2442], ["C", 0.8333, 0.0, 0.2442], ["C", 0.6667, 0.1667, 0.2442], ["C", 0.8333, 0.5, 0.2442], ["C", 0.0, 0.8333, 0.2442], ["C", 0.0, 0.3333, 0.2442], ["H", 0.1667, 0.6667, 0.2686], ["H", 0.3333, 0.0, 0.2686], ["H", 0.1667, 0.1667, 0.2686], ["H", 0.3333, 0.5, 0.2686], ["H", 0.5, 0.8333, 0.2686], ["H", 0.5, 0.3333, 0.2686], ["H", 0.6667, 0.6667, 0.2686], ["H", 0.8333, 0.0, 0.2686], ["H", 0.6667, 0.1667, 0.2686], ["H", 0.8333, 0.5, 0.2686], ["H", 0.0, 0.8333, 0.2686], ["H", 0.0, 0.3333, 0.2686], ["Sc", 0.0078, 0.3344, 0.9344], ["Sc", 0.162, 0.3969, 0.8222], ["O", 0.6497, 0.3295, 0.6632], ["O", 0.9891, 0.9906, 0.6633], ["Sc", 0.854, 0.7746, 0.8664], ["O", 0.4951, 0.4982, 0.6628], ["O", 0.1888, 0.1344, 0.7849], ["O", 0.4966, 0.1256, 0.9053], ["Hf", 0.3151, 0.0138, 0.9315], ["Sc", 0.2361, 0.7653, 0.6974], ["Sc", 0.7769, 0.161, 0.8119], ["O", 0.3004, 0.8117, 0.9118], ["O", 0.8329, 0.5644, 0.8382], ["Hf", 0.9959, 0.0318, 0.8143], ["Hf", 0.2575, 0.6743, 0.8698], ["O", 0.6713, 0.5288, 0.8936], ["O", 0.8123, 0.697, 0.719], ["O", 0.4961, 0.6483, 0.9105], ["Sc", 0.6686, 0.5006, 0.6945], ["O", 0.379, 0.7353, 0.7234], ["O", 0.2091, 0.4045, 0.7226], ["O", 0.6663, 0.8294, 0.9609], ["O", 0.65, 0.6957, 0.847], ["O", 0.6173, 0.6924, 0.7865], ["Hf", 0.5099, 0.7086, 0.6953], ["O", 0.821, 0.8181, 0.9089], ["O", 0.3864, 0.7458, 0.7919], ["O", 0.841, 0.3383, 0.9107], ["O", 0.4648, 0.8367, 0.8624], ["O", 0.1736, 0.8369, 0.9618], ["O", 0.6616, 0.3179, 0.9631], ["O", 0.6786, 0.864, 0.7236], ["Hf", 0.1032, 0.6613, 0.932], ["O", 0.0096, 0.4999, 0.6625], ["O", 0.934, 0.202, 0.7245], ["O", 0.0791, 0.8032, 0.7219], ["O", 0.5051, 0.9939, 0.6613], ["O", 0.5032, 0.5049, 0.9621], ["O", 0.6712, 0.0053, 0.9146], ["Hf", 0.0238, 0.6877, 0.8107], ["O", 0.0951, 0.5669, 0.7198], ["Sc", 0.2503, 0.5919, 0.7564], ["Hf", 0.6141, 0.2633, 0.7522], ["Hf", 0.3804, 0.2292, 0.808], ["O", 0.5673, 0.0006, 0.8174], ["O", 0.3378, 0.181, 0.6633], ["O", 0.7757, 0.9586, 0.8123], ["Sc", 0.7573, 0.0613, 0.7014], ["O", 0.4164, 0.0992, 0.7732], ["O", 0.3419, 0.679, 0.6642], ["O", 0.3225, 0.3572, 0.8982], ["Sc", 0.5019, 0.8253, 0.9309], ["O", 0.3315, 0.1545, 0.9624], ["O", 0.4934, 0.3001, 0.714], ["Hf", 0.6691, 0.183, 0.933], ["O", 0.9992, 0.6419, 0.8939], ["O", 0.2334, 0.4198, 0.7803], ["O", 0.1628, 0.849, 0.7814], ["Hf", 0.1436, 0.1582, 0.8831], ["O", 0.3369, 0.5575, 0.8493], ["Hf", 0.7709, 0.7934, 0.7542], ["Sc", 0.0371, 0.3758, 0.6923], ["O", 0.8487, 0.6529, 0.778], ["O", 0.0076, 0.1787, 0.9104], ["O", 0.1956, 0.2301, 0.8382], ["O", 0.497, 0.4022, 0.8366], ["O", 0.3352, 0.9794, 0.7131], ["O", 0.9729, 0.8374, 0.8251], ["Sc", 0.8503, 0.989, 0.9319], ["O", 0.8202, 0.6509, 0.6618], ["O", 0.0468, 0.4762, 0.8491], ["O", 0.0072, 0.4997, 0.9632], ["O", 0.9899, 0.0003, 0.9628], ["O", 0.632, 0.1369, 0.7177], ["Sc", 0.666, 0.5525, 0.8081], ["O", 0.7721, 0.4371, 0.7266], ["O", 0.834, 0.1721, 0.962], ["O", 0.1773, 0.3375, 0.6642], ["Hf", 0.095, 0.2283, 0.7537], ["O", 0.5513, 0.3769, 0.7814], ["Sc", 0.9724, 0.8238, 0.6847], ["O", 0.7322, 0.2394, 0.8521], ["Hf", 0.3297, 0.3396, 0.6973], ["O", 0.5039, 0.5422, 0.716], ["O", 0.1473, 0.8249, 0.6621], ["O", 0.8406, 0.6568, 0.9621], ["Hf", 0.4944, 0.5143, 0.8726], ["O", 0.2028, 0.7668, 0.8373], ["Hf", 0.9494, 0.6067, 0.7422], ["Sc", 0.2155, 0.998, 0.7473], ["O", 0.054, 0.5656, 0.7784], ["O", 0.7537, 0.2684, 0.7801], ["Hf", 0.5632, 0.8022, 0.8198], ["O", 0.1674, 0.3448, 0.9631], ["O", 0.9887, 0.2207, 0.801], ["O", 0.385, 0.0836, 0.8356], ["O", 0.9619, 0.0076, 0.8611], ["Hf", 0.8656, 0.443, 0.8695], ["Sc", 0.5304, 0.0601, 0.861], ["Sc", 0.3356, 0.4831, 0.9355], ["O", 0.1851, 0.0174, 0.9016], ["Hf", 0.4832, 0.1336, 0.6875], ["O", 0.3392, 0.6669, 0.9616], ["Sc", 0.3542, 0.916, 0.8023], ["Sc", 0.6903, 0.638, 0.9327], ["O", 0.4964, 0.9992, 0.9611], ["O", 0.1674, 0.5235, 0.9123], ["O", 0.198, 0.1605, 0.7245], ["O", 0.8501, 0.1852, 0.6641], ["O", 0.9459, 0.9784, 0.7635], ["O", 0.6611, 0.8391, 0.6634]]}, "definitions": "The barrier for holes is the channel's valence edge less the insulator's, and that for electrons is the insulator's conduction edge less the channel's. By our own rule, the glass's valence edge passes over one filled level for every 20 anions, which in oxides usually puts it 0.2 to 0.7 eV under the highest, and with nitrogen can put it further. Its conduction edge passes over up to as many empty levels that are spread over fewer than ten atoms.", "run_times": ["r²SCAN and HSE06 on the channel's crystal (8 atoms): 8 s on 16 vCPUs (Intel Xeon).", "melt, quench and vibrations of the glass with PET-MAD, 6 runs (99 atoms): 1,914 to 2,050 s each on 4 vCPUs (AMD EPYC).", "r²SCAN relaxation of the glass in the DFT code, 6 runs (99 atoms): 105 to 473 s each on 16 vCPUs (AMD EPYC, Intel Xeon).", "levels of the glass in the DFT code, once with HSE06 and twice with dielectric-dependent PBE0, 6 runs (99 atoms): 345 to 867 s each on 16 vCPUs (AMD EPYC, Intel Xeon).", "melt and quench of the insulator on the channel with PET-MAD, 10 runs (279 atoms): 714 to 1,307 s each on 16 vCPUs (AMD EPYC, Intel Xeon).", "r²SCAN relaxation of the stack in the DFT code, 10 runs (375 atoms): 202 to 486 s each on 16 vCPUs (AMD EPYC)."]}